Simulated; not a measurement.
{"formula": "C6H4CuNO2", "space_group": "Fdd2", "property": "Bader charges", "method": {"name": "r²SCAN+rVV10, with Bader's analysis of the density", "program": "our DFT code", "known_error": "In our tests on over 100 crystals, our DFT code's and VASP's mean charges of an element differed by 0.01 e in the median, and by about 0.3 e at most, in perchlorates, where our DFT code's match a calculation with all the electrons."}, "notes": ["Sites are numbered by element in the order of the structure's list, and are given only where an element's atoms differ by 0.05 e or more.", "A Bader charge is not an oxidation state: in a salt it's usually smaller, and in an alloy it also counts how the atoms share the space.", "Our own script averages the atoms' charges, and gives any maximum of the density on a bond between two like atoms of a non-metal or metalloid to those atoms.", "The remaining notes are on the crystal's structure and ground state.", "r²SCAN binds monovalent Cu in oxides too weakly against divalent Cu and the metal, by about 0.1 eV for each Cu atom in our test against measurement. So it makes Cu₂O unstable against CuO and Cu, though the real one is stable.", "r²SCAN+rVV10 puts Cu's and Ag's filled d levels too high, so such a compound's gap is typically 0.6 to 1.1 eV too narrow, and can close."], "caution": "The crystal's structure or ground state is in some doubt; see the notes after the results.", "structure": {"cell": {"a": 12.194, "b": 26.51, "c": 7.177}, "sites": [["N", "16b", 0.0821, 0.0677, 0], ["H", "16b", 0.0466, 0.111, 0.2319], ["H", "16b", 0.045, 0.1925, 0.0601], ["H", "16b", 0.1165, 0.0309, 0.7508], ["H", "16b", 0.1176, 0.1087, 0.5618], ["Cu", "16b", 0.1043, 0.009, 0.1356], ["C", "16b", 0.0622, 0.1124, 0.0836], ["C", "16b", 0.0621, 0.1575, 0.9872], ["C", "16b", 0.0838, 0.1571, 0.7964], ["C", "16b", 0.0863, 0.2052, 0.6872], ["C", "16b", 0.0999, 0.0672, 0.8147], ["C", "16b", 0.1018, 0.1108, 0.7099], ["O", "16b", 0.0508, 0.2448, 0.7581], ["O", "16b", 0.1237, 0.4508, 0.7728]], "relaxed_in": "r²SCAN+rVV10", "starting_structure": "a measured one from the Crystallography Open Database"}, "values": {"mean_charges_e": {"N": -1.32, "H": 0.11, "Cu": 0.7, "C": 0.44, "O": -1.24}, "charges_of_unlike_sites_e": {"C1": 0.51, "C2": -0.02, "C3": -0.02, "C4": 1.72, "C5": 0.49, "C6": -0.01}, "mean_basin_volumes_Å3": {"N": 12.0, "H": 6.3, "Cu": 16.6, "C": 9.3, "O": 16.5}}, "ground_state": {"method": "r²SCAN+rVV10", "program": "our DFT code", "energy_above_hull_meV_per_atom": 247, "magnetic_order": "none"}, "notes_on_the_results": {"notes": ["The remaining notes are on the crystal's structure and ground state.", "Its volume ends 6% smaller than in the measured structure from which it began."]}, "run_times": {"this_property": ["Our DFT code, r²SCAN+rVV10 single point with Bader charges (56 atoms, 64 k-points): 53 s on 16 vCPUs (AMD EPYC)."]}}